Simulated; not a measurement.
{"formula": "SnSe5", "space_group": "C2/m", "property": "one free layer's structure and bands, and the energy to peel it off the crystal", "method": {"name": "r²SCAN+rVV10, with HSE06 for the gap that is marked so", "program": "dft", "known_error": "In our tests its exfoliation energies lay within the wide scatter of measurements for three crystals and 35% under the one measurement for a fourth, the gaps of 11 monolayers were on average a fifth narrower than tunnelling spectra give on a substrate (which itself narrows them), and the ionisation energies of three dichalcogenides were within 0.15 eV of the usual values on a substrate, so that with the narrow gaps their affinities came out 0.4 to 0.6 eV too large, while wide-gap BN's ionisation energy was 1.5 eV too small. Those tests were all without HSE06."}, "notes": ["Here k is in the reciprocal vectors of the layer's cell.", "The layer's other figures leave out spin–orbit coupling.", "The shortest contact between the crystal's layers is Se–Se.", "The layer was relaxed with about 14 Å of vacuum between its images, keeping its symmetry, and wasn't tested for distortions or unstable vibrations. Its cell is converged to about 0.3% by its stress, with any steps made between relaxations in fixed cells.", "The space group and the ground state are the bulk crystal's, as are the sizes of the errors in the later notes, though their warnings about the method hold for the layer too."], "caution": "Some of these results are doubtful; see the notes after them.", "values": {"exfoliation_energy_meV_per_Å2": 19.0, "exfoliation_energy_meV_per_atom": 78, "layer_band_gap_eV": 0.93, "layer_gap_is_direct": false, "layer_least_direct_gap_eV": 1.2, "layer_valence_top_at": "a point near k = (0.17, 0.5)", "layer_conduction_bottom_at": "S", "layer_band_gap_hse06_eV": 1.23, "layer_band_gap_with_spin_orbit_eV": 0.93, "layer_ionisation_energy_eV": 6.07, "layer_electron_affinity_eV": 5.14, "layer_magnetic_order": "none", "layer_thickness_between_outermost_nuclei_Å": 3.17, "layer_strain_when_freed_percent": {"least": -0.3, "greatest": 0.0}, "layer_spacing_in_the_crystal_Å": 6.2, "shortest_contact_between_layers_Å": 3.71}, "structure": {"free_layer": {"layer_group_in_its_standard_setting": "p2/m11", "cell": {"a": 3.78, "b": 6.459, "gamma": 90.0}, "columns": ["element", "x", "y", "height_Å"], "atoms": [["Sn", 0.0, 0.0, 0.0], ["Se", 0.5, 0.1685, -1.583], ["Se", 0.0, 0.6604, -1.572], ["Se", 0.5, 0.5, 0.0], ["Se", 0.0, 0.3396, 1.572], ["Se", 0.5, 0.8315, 1.583]], "relaxed_in": "r²SCAN+rVV10"}, "bulk_crystal": {"cell": {"a": 12.601, "b": 3.793, "c": 6.462, "beta": 100.25}, "sites": [["Sn", "2a", 0, 0, 0], ["Se", "2d", 0, 0.5, 0.5], ["Se", "4i", 0.127, 0, 0.3845], ["Se", "4i", 0.372, 0, 0.1244]], "relaxed_in": "r²SCAN+rVV10", "starting_structure": "a calculated one from the Open Quantum Materials Database"}}, "ground_state": {"method": "r²SCAN+rVV10", "program": "dft", "energy_above_hull_meV_per_atom": 102, "magnetic_order": "none"}, "notes_on_the_results": {"notes": ["Where the edges lie is less sure than the gap, since other valleys may come close.", "In HSE06, by the DFT code, at the same positions and without spin–orbit coupling, the layer's gap is 1.23 eV, indirect by 0.32 eV. The crystal's gap in HSE06 is 0.78 eV.", "In the DFT code's r²SCAN+rVV10, the layer's gap is 0.93 eV with spin–orbit coupling and 0.93 eV without.", "The remaining notes are on the crystal's structure and ground state.", "The crystal's relaxation began in space group P-1 with 6 atoms in the primitive cell, and ended within 0.03 Å of the higher symmetry of space group C2/m.", "In r²SCAN+rVV10, a gap as narrow as this crystal's is often half the real one, or less."]}, "run_times": {"this_property": ["r²SCAN+rVV10 single point, 7 runs (6 atoms, 240 k-points): 5 to 7 s each on 16 vCPUs (AMD EPYC), summing to 43 s.", "r²SCAN+rVV10 single point, 3 runs (6 atoms): from 7 s (40 k-points, cell with vacuum) to 9 s (24 k-points, cell with vacuum) on 4 vCPUs (AMD EPYC), summing to 24 s.", "r²SCAN+rVV10 relaxation in a fixed cell, 4 runs (6 atoms, 40 k-points, cell with vacuum, 4 steps): 5 to 8 s each on 16 vCPUs (AMD EPYC), summing to 26 s.", "r²SCAN+rVV10 single point with band energies, 2 runs (6 atoms, 24 k-points, bands at 108 k-points, cell with vacuum): 7 to 11 s each on 16 vCPUs (AMD EPYC).", "r²SCAN+rVV10 single point with band energies, 2 runs (6 atoms, 24 k-points, bands at 45 k-points, cell with vacuum): 13 to 16 s each on 4 vCPUs (AMD EPYC).", "HSE06 single point with band energies (6 atoms, 50 k-points, bands at 8 k-points): 25 s on 32 vCPUs (AMD EPYC).", "HSE06 single point with band energies (6 atoms, 96 k-points, bands at 10 k-points): 26 s on 16 vCPUs (AMD EPYC).", "r²SCAN+rVV10+SOC single point with band energies (6 atoms, 30 k-points, bands at 13 k-points): 10 s on 16 vCPUs (AMD EPYC).", "Together these used 50 vCPU-minutes."]}}